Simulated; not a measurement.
{"formula": "Co4Nb2O9", "space_group": "C2/c", "property": "relaxed structure and ground state", "method": {"name": "revPBE+D3", "program": "dft", "in_general": "The crystal is relaxed with density functional theory in a plane-wave PAW code, using revPBE+D3, with spin. That is revPBE, a GGA functional, with the D3(BJ) correction for dispersion forces. DFT starts from a learned potential's guess (PET-MAD or PET-OMat) where that lies near the starting structure, and from the starting structure too where the guess goes far. A few collinear magnetic orders are tried wherever a moment survives, and the relaxation keeps the starting symmetry unless such an order lowers it. All this is at 0 K, for perfectly ordered crystals, without zero-point energy, spin–orbit coupling or a Hubbard U."}, "caution": "Some of these results are doubtful; see the notes after them.", "structure": {"cell": {"a": 8.935, "b": 5.066, "c": 14.318, "beta": 92.51}, "sites": [["Co", "8f", 0.1696, 0.0038, 0.3126], ["Co", "8f", 0.1711, 0.0083, 0.5127], ["Nb", "8f", 0.0126, 0.4956, 0.6445], ["O", "4e", 0, 0.2026, 0.25], ["O", "8f", 0.0059, 0.1695, 0.9182], ["O", "8f", 0.1482, 0.3467, 0.7521], ["O", "8f", 0.1604, 0.3164, 0.4119], ["O", "8f", 0.172, 0.3422, 0.0832]], "relaxed_in": "revPBE+D3", "starting_structure": "a measured one from the Crystallography Open Database", "before_relaxation": {"space_group": "P-3c1", "cell": {"a": 5.174, "c": 14.146}, "sites": [["Co", "4d", "1/3", "2/3", 0.0138], ["Co", "4d", "1/3", "2/3", 0.307], ["Nb", "4c", 0, 0, 0.1422], ["O", "6f", 0.2876, 0, 0.25], ["O", "12g", 0.0235, 0.3414, 0.9153]]}}, "values": {"volume_Å3_per_atom": 10.79, "density_g_per_cm3": 5.8, "formation_energy_eV_per_atom": -1.474, "band_gap_eV": 0.12, "least_direct_gap_eV": 0.12, "magnetic_order": "antiferromagnetic", "net_spin_moment_μB_per_formula_unit": 0.0, "largest_atomic_spin_moment_μB": 2.42}, "measured": ["Measured at 297 K, in space group P-3c1: a = 5.174 Å and c = 14.146 Å (Acta Crystallographica E, 2006; COD 2208889). The relaxed volume is 1.3% smaller. The relaxed crystal is less symmetric than the measured one: its cell's shape differs by strains of up to 3.2%, and its atoms are displaced by up to 0.12 Å."], "notes_on_the_results": {"notes": ["Relaxed Co₄Nb₂O₉: space group C2/c, 30 atoms in the primitive cell, 10.79 Å³ per atom, 5.80 g/cm³", "The crystal began in space group P-3c1 with 30 atoms in the primitive cell, and lost some of that symmetry.", "Neighbours: Co1 and Co2 have 6 O at 1.98 to 2.32 Å [CoO₆ octahedron, uneven bonds, angles 79 to 102°]. Nb has 6 O at 1.88 to 2.24 Å [NbO₆ octahedron, uneven bonds, angles 74 to 102°]. O1 and O3 have 2 Co at 1.98 to 2.05 Å and 2 Nb at 2.06 to 2.24 Å. O2, O4 and O5 have 1 Nb at 1.88 to 1.96 Å and 3 Co at 2.02 to 2.32 Å. The shortest Co–Co distance is 2.86 Å, Co–Nb 2.88 Å and Nb–Nb 3.04 Å.", "Formation energy: −1.474 eV per atom, from ferromagnetic hcp Co (space group P6_3/mmc), bcc Nb (space group Im-3m) and O₂ molecules.", "D3's coefficients for Co aren't steady in this crystal. As its lengths go from 85% to 102%, their change moves D3's energy by 47 meV per atom, by the program s-dftd3. In our tests of HSE06+D3, crystals in which it moved by over 8 meV per atom typically came out 2% larger in volume than in r²SCAN+rVV10, and others 3% smaller. So this cell and its energy may be false.", "Magnetism: antiferromagnetic, with no net moment. Spins are parallel out to 3.00 Å, and opposed in all of the Co2–Co2 pairs at 3.07 Å and in 1/3 of the Co1–Co1 pairs at 3.45 Å. The spins form (100) layers 1.4 to 3.0 Å apart, two up and two down. The moments within atomic spheres, whose radii are about 0.4 of each atom's shortest bond and so grow with it, are Co2 ±2.42, Co1 ±2.37, O3 ±0.12, O5 ±0.12, O4 ±0.14 μB.", "This is the lowest state found from 53 collinear starts. On the structure relaxed from parallel spins, rougher runs with fewer k-points give the states these energies in meV per Co, by the share of Co–Co pairs that are opposed: this order (none at 2.89 Å, 1/3 at 2.98 Å, 1/3 at 3.42 Å and 1/3 at 3.88 Å), −1.6; none at 2.89 Å, 1/3 at 2.98 Å, 2/3 at 3.42 Å and 1/3 at 3.88 Å, −1.2; parallel, 0; none at 2.89 Å, none at 2.98 Å, all at 3.42 Å and none at 3.88 Å, +2.2; all at 2.89 Å, none at 2.98 Å, all at 3.42 Å and all at 3.88 Å, +14.1. With each relaxed and with the full k-points, this state lies 19.1 meV per Co below parallel spins. The list leaves out further states, from +3.2 up.", "This order ends lower than in the list, after a relaxation that strains the crystal by up to 2.8% and shifts atoms by up to 0.11 Å.", "Band gap (revPBE+D3): 0.12 eV, direct. That is in the zone of the magnetic cell, which is twice as large as the crystal's primitive cell and folds its bands."], "on_the_method": {"caveats": ["D3's coefficients for Co aren't steady in this crystal. As its lengths go from 85% to 102%, their change moves D3's energy by 47 meV per atom, by the program s-dftd3. In our tests of HSE06+D3, crystals in which it moved by over 8 meV per atom typically came out 2% larger in volume than in r²SCAN+rVV10, and others 3% smaller. So this cell and its energy may be false.", "D3's coefficients change steeply with this crystal's size, which may have given it a false cell, energy, modulus or magnetic order."]}}, "run_times": {"this_calculation": ["The learned potential PET-OMat, first guess at the structure, which DFT may not use (30 atoms): 7 s on 4 vCPUs (Intel Xeon).", "revPBE+D3 single point, 9 runs (30 atoms): from 13 s (72 k-points, light settings) to 72 s (72 k-points, spin-polarised, light settings) on 4 vCPUs, summing to 5.3 min.", "revPBE+D3 single point, 23 runs (spin-polarised): from 9 s (30 atoms, 72 k-points, light settings) to 2.0 min (60 atoms, 200 k-points) on 16 vCPUs, summing to 14 min.", "revPBE+D3 relaxation, 3 runs (spin-polarised): from 54 s (30 atoms, 144 k-points, 8 steps) to 1.7 min (60 atoms, 30 k-points, 10 steps) on 16 vCPUs (Intel Xeon), summing to 4.2 min.", "revPBE+D3 single point, 3 runs (30 atoms, 72 k-points, spin-polarised, light settings): 1.8 to 2.0 min each on 4 vCPUs (Intel Xeon), summing to 5.8 min.", "revPBE+D3 single point, 23 runs (30 atoms, 72 k-points, spin-polarised, light settings): 15 s to 3.3 min each on 16 vCPUs, summing to 27 min.", "revPBE+D3 single point with band energies, 3 runs (60 atoms, 200 k-points, spin-polarised): from 91 s (bands at 10 k-points) to 2.5 min (bands at 75 k-points) on 16 vCPUs, summing to 5.8 min.", "s-dftd3, D3 dispersion energies at several volumes (60 atoms): 1 s on 4 vCPUs (Intel Xeon).", "Together these used 14 vCPU-hours."]}}